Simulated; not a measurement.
{"formula": "Fe4Ni15Ge", "space_group": "P4/mmm", "property": "plasma frequency and Fermi velocity", "method": {"name": "r²SCAN", "program": "The DFT code and BoltzTraP2 26.3.1", "known_error": "In our tests on 28 metals, its plasma frequencies missed the measured ones by 13% in the median and were mostly too high, most of all in the magnets Fe and FeSn, at 1.7 and 2.6 times the measured."}, "notes": ["BoltzTraP2 interpolated the bands from 1600 irreducible k-points. The sums over the Fermi surface are at 300 K, without spin–orbit coupling. The plasma frequency is Drude's, unscreened. All electrons are taken to have one mean free path λ, which isn't calculated. Correlations that make electrons heavier are left out.", "These are the figures of the magnetic order that is given, and can change much with that order.", "The remaining notes are on the crystal's structure and ground state.", "r²SCAN puts the magnetic metals Cr, Fe and Co too low in energy beside many of their compounds, so one that has been made can seem unstable, most of all where that element is among its competing phases.", "r²SCAN can give a metal moments that are too large, or that the real one lacks, and can choose the wrong order."], "caution": "The crystal's structure or ground state is in some doubt; see the notes after the results.", "values": {"plasma_frequency_eV": 4.55, "rms_fermi_velocity_1e5_m_per_s": 3.82, "resistivity_times_mean_free_path_1e-16_ohm_m2": 12.7, "lowest_plasma_frequency_eV": 3.99, "highest_plasma_frequency_eV": 4.8, "resistivity_times_mean_free_path_along_best_axis_1e-16_ohm_m2": 11.1, "resistivity_times_mean_free_path_along_worst_axis_1e-16_ohm_m2": 17.7, "spin_polarisation_of_current_percent": 68}, "structure": {"cell": {"a": 3.521, "c": 17.589}, "sites": [["Fe", "2g", 0, 0, 0.2012], ["Fe", "2g", 0, 0, 0.4002], ["Ni", "1c", 0.5, 0.5, 0], ["Ni", "2e", 0, 0.5, 0.5], ["Ni", "2h", 0.5, 0.5, 0.2007], ["Ni", "2h", 0.5, 0.5, 0.4003], ["Ni", "4i", 0, 0.5, 0.1019], ["Ni", "4i", 0, 0.5, 0.3007], ["Ge", "1a", 0, 0, 0]], "relaxed_in": "r²SCAN", "starting_structure": "a calculated one from the Alexandria database"}, "ground_state": {"method": "r²SCAN", "program": "dft", "energy_above_hull_meV_per_atom": 7, "magnetic_order": "ferromagnetic", "kind_of_order_is_decided_in_this_method": false}, "notes_on_the_results": {"notes": ["The plasma frequency is 4.80 eV in the ab plane and 3.99 along c, with a root mean square of 4.55.", "The resistivity times λ is 11.1 × 10⁻¹⁶ Ω m² in the ab plane and 17.7 along c, with a harmonic mean of 12.7.", "The mean plasma frequency is 4.17 eV for the majority spin and 1.82 eV for the minority spin, which add in squares. In these sums the two spins have 0.14 and 0.46 states per eV and atom, with root-mean-square velocities of 7.29 and 1.74 × 10⁵ m/s. With one relaxation time, the current's spin polarisation is 68%, in favour of the majority spin.", "The remaining notes are on the crystal's structure and ground state.", "The magnetic order is undecided, since the lowest states are too close to rank with confidence."]}, "run_times": {"this_property": ["r²SCAN single point with band energies, 25 runs (20 atoms, 968 k-points, spin-polarised): from 47 s (bands at 132 k-points) to 4.9 min (bands at 178 k-points) on 16 vCPUs, summing to 51 min.", "BoltzTraP2, band interpolation and Boltzmann transport, 5 runs (20 atoms): from 17 s (33 bands, 56 irreducible k-points) to 46 s (37 bands, 1,600 irreducible k-points) on 4 vCPUs (AMD EPYC), summing to 2.2 min.", "Together these used 14 vCPU-hours."]}}